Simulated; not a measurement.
{"title": "O in place of N, by its depth in GaN(10-10), strained by +3.0% in its plane", "sort": "surface segregation", "process": "epitaxy on GaN from the vapour, or its doping, pretreatment or contamination", "equation": "O (deep) + N (shallow) → O (shallow) + N (deep)", "surface": "GaN(10-10), strained by +3.0% in its plane: the unreconstructed m-plane. It is clean.", "series": [{"series": "surface segregation, as the strain changes (dopant: O; its sublattice: anion sites; crystal: GaN; face: (10-10); cover: none)", "what_changes": "the strain", "here": "strained by +3.0% in its plane"}, {"series": "surface segregation, as the dopant changes (its sublattice: anion sites; crystal: GaN; face: (10-10); cover: none; strain: strained by +3.0% in its plane)", "what_changes": "the dopant", "here": "O"}], "method": {"slab": "The slab has 10 atomic layers, and was built, before its strain, at the bulk's r²SCAN+rVV10 lattice constants. Its lowest two layers are held, as is the underside's ending of H. The top's reconstruction and cover were chosen, and weren't tested against others. The dopant was relaxed from the lattice's sites, and from those with four neighbours in the lattice also with one bond stretched. No other form, such as an interstitial, was searched for. For this record DFT relaxed all but the 48 held atoms of the slab's 176 (Ga₈₀N₇₉H₁₆O), in a periodic cell of 13.09 by 10.66 Å at 90° (1.40 nm²) that is 25 Å high.", "dft": "Plane-wave PAW DFT in our DFT code, with a cutoff of 540 eV (around which the plane waves fade out), a 2×2 mesh of k-points shifted from Γ by 0.5 and 0.5 of a step, Gaussian smearing of 0.02 eV and a dipole correction. Structures were converged on r²SCAN+rVV10's own forces, to 0.03 eV/Å unless a doubt says otherwise, by our optimiser, in which a learned potential only chooses the next point. Each energy is then a single point with a search for lower electronic states, magnetic ones included. The values in HSE06-D3(BJ), rev-vdW-DF2 and RPBE are such single points on r²SCAN+rVV10's structures, and not those methods' own minima or saddles. RPBE has no dispersion term, so can put a state that dispersion binds, as it does a large adsorbed molecule, far too high. The values on a finer k-mesh are single points on the same structures.", "search": "Each slab was relaxed by DFT from the built lattice, with no search for rebuilt forms, so a lower form may exist.", "warnings": "The optimiser's points go through the program's interface for dynamics, which can warn of a trajectory's energy whenever the search jumps to an unrelated structure. A real change of electronic state at a given structure shows against its single point, and is then listed as a doubt."}, "known_errors": ["This sort of step missed our check against measurements. Against 6 measured segregation enthalpies on Si(001) and Ge(001), r²SCAN+rVV10 was off by 0.29 eV on average (53% of their mean size), and too low in 4. On the same structures the error was 0.30 eV (53%) in HSE06-D3(BJ), 0.26 eV (47%) in rev-vdW-DF2, 0.28 eV (51%) in RPBE. Of 9 differences over 0.3 eV between those cases, r²SCAN+rVV10 had the right sign in 8, and was off by 0.39 eV (72%) on average. The references are all one laboratory's, from growth that may not have reached equilibrium, and no compound was checked.", "On our structures, mostly of non-metals, VASP's single points repeated 133 of r²SCAN+rVV10's barriers to 0.008 eV on average (1% of their mean size), and 159 reaction energies to 0.012 eV (1%). A finer k-mesh moved such values by under 0.01 eV on average (under 1%), and by 0.17 eV at most.", "Segregation energies can depend more on the k-mesh than that average, where the dopant gives a carrier. A dopant can also give its carrier to the surface's own states, and its energy then needn't have levelled off by the deep reference's layer.", "Energies are electronic ones, extrapolated to no smearing, with no zero-point, thermal or entropy terms and no spin–orbit coupling. They hold for this slab and coverage, and the slab's size wasn't varied for this case."], "doubts": ["Some of these results are doubtful; see the notes after them."], "values": [{"quantity": "segregation energy to the top atomic layer", "definition": "The neutral slab's energy with the O atom there, less that with it in the sixth atomic layer, so it's negative where the shallower site is favoured. There is one O atom to 140 Å² of the face, so neither state is the dilute bulk's. A state whose carrier was spread out was also relaxed from the structure and moments of one in which it's trapped.", "eV": {"r²SCAN+rVV10": -1.53, "HSE06-D3(BJ)": -1.73, "rev-vdW-DF2": -1.24, "RPBE": -1.25, "r²SCAN+rVV10 on a finer k-mesh": -1.37}, "agreement": "The slab's 3 methods with dispersion agree on the sign, and span 0.49 eV, or 32% of r²SCAN+rVV10's value. RPBE, without dispersion, has the same sign as r²SCAN+rVV10."}, {"quantity": "segregation energy to the second atomic layer", "definition": "As for the value before, at this site.", "eV": {"r²SCAN+rVV10": -0.32, "HSE06-D3(BJ)": -0.47, "rev-vdW-DF2": -0.11, "RPBE": -0.13, "r²SCAN+rVV10 on a finer k-mesh": -0.16}, "agreement": "The slab's 3 methods with dispersion agree on the sign, and span 0.36 eV, or 112% of r²SCAN+rVV10's value. RPBE, without dispersion, has the same sign as r²SCAN+rVV10."}, {"quantity": "segregation energy to the third atomic layer", "definition": "As for the value before, at this site.", "eV": {"r²SCAN+rVV10": -0.52, "HSE06-D3(BJ)": -0.61, "rev-vdW-DF2": -0.33, "RPBE": -0.34, "r²SCAN+rVV10 on a finer k-mesh": -0.36}, "agreement": "The slab's 3 methods with dispersion agree on the sign, and span 0.28 eV, or 54% of r²SCAN+rVV10's value. RPBE, without dispersion, has the same sign as r²SCAN+rVV10."}, {"quantity": "segregation energy to the fourth atomic layer", "definition": "As for the value before, at this site.", "eV": {"r²SCAN+rVV10": -0.06, "HSE06-D3(BJ)": -0.12, "rev-vdW-DF2": 0.06, "RPBE": 0.05, "r²SCAN+rVV10 on a finer k-mesh": 0.09}, "agreement": "The slab's 3 methods with dispersion disagree on the sign, and span 0.18 eV. RPBE, without dispersion, has the opposite sign to r²SCAN+rVV10."}], "notes": ["HSE06-D3(BJ)'s values are less sure, since the program warned of the state “O in the sixth atomic layer” (gap may close)."], "states": {"about": "All of these are r²SCAN+rVV10's, unless a key names another method. An atom's number is its place in the cell, and a bonded neighbour is any atom within about 1.3 times the sum of the covalent radii, which at a saddle can be a mere contact. Atoms' moments are Hirshfeld's. A slab's gap and edges are those of the whole thin slab at its k-points, surface states and underside included, so they aren't the material's own. Those points omit Γ, so they can overstate even the slab's gap, and serve only to compare states. The dipole is the whole cell's, and is positive where its positive end is on top.", "each": [{"state": "O in the top atomic layer", "formula": "Ga₈₀N₇₉H₁₆O", "forms_relaxed_by_dft": 1, "bonded_neighbours_Å": {"O6": "Ga26 1.91, Ga27 1.91, Ga2 1.97"}, "bader_charges_e": {"O6": -1.33}, "moments_muB": {"cell": 1.0, "Ga2": 0.59}, "gap_eV": {"r²SCAN+rVV10": 1.17, "HSE06-D3(BJ)": 1.69}, "band_edges_from_the_vacuum_eV": {"r²SCAN+rVV10": {"highest_filled": -4.71, "lowest_empty": -3.54}, "HSE06-D3(BJ)": {"highest_filled": -4.83, "lowest_empty": -3.14}}, "dipole_e_Å": 0.14, "positions_Å": "Ga2 4.91 2.67 19.30; O6 4.91 4.61 18.95; Ga26 3.24 5.29 18.32; Ga27 6.58 5.29 18.32"}, {"state": "O in the second atomic layer", "formula": "Ga₈₀N₇₉H₁₆O", "forms_relaxed_by_dft": 2, "bonded_neighbours_Å": {"O22": "Ga2 1.91, Ga34 2.00, Ga18 2.03, Ga1 2.36"}, "bader_charges_e": {"O22": -1.33}, "moments_muB": {"cell": 1.0, "Ga1": 0.54, "N5": 0.11}, "gap_eV": {"r²SCAN+rVV10": 1.05, "HSE06-D3(BJ)": 1.57}, "band_edges_from_the_vacuum_eV": {"r²SCAN+rVV10": {"highest_filled": -4.73, "lowest_empty": -3.69}, "HSE06-D3(BJ)": {"highest_filled": -4.87, "lowest_empty": -3.3}}, "dipole_e_Å": 0.1, "positions_Å": "Ga1 1.50 2.78 19.39; Ga2 4.96 2.80 18.89; Ga18 3.28 -0.09 18.37; O22 3.39 1.93 18.25; Ga34 3.26 2.70 16.41"}, {"state": "O in the third atomic layer", "formula": "Ga₈₀N₇₉H₁₆O", "forms_relaxed_by_dft": 3, "bonded_neighbours_Å": {"O38": "Ga58 1.98, Ga57 1.99, Ga34 2.04, Ga26 2.32"}, "bader_charges_e": {"O38": -1.34}, "moments_muB": {"cell": 1.0, "Ga1": 0.49}, "gap_eV": {"r²SCAN+rVV10": 0.54, "HSE06-D3(BJ)": 0.9}, "band_edges_from_the_vacuum_eV": {"r²SCAN+rVV10": {"highest_filled": -4.13, "lowest_empty": -3.59}, "HSE06-D3(BJ)": {"highest_filled": -4.11, "lowest_empty": -3.21}}, "dipole_e_Å": 0.02, "positions_Å": "Ga26 3.26 5.33 18.58; Ga34 3.25 2.59 16.49; O38 3.28 4.62 16.37; Ga57 1.58 5.32 15.60; Ga58 4.96 5.32 15.58"}, {"state": "O in the fourth atomic layer", "formula": "Ga₈₀N₇₉H₁₆O", "forms_relaxed_by_dft": 2, "bonded_neighbours_Å": {"O54": "Ga66 2.01, Ga35 2.02, Ga50 2.10, Ga34 2.13"}, "bader_charges_e": {"O54": -1.34}, "moments_muB": {"cell": 1.0, "Ga1": 0.43}, "gap_eV": {"r²SCAN+rVV10": 0.42, "HSE06-D3(BJ)": 0.71}, "band_edges_from_the_vacuum_eV": {"r²SCAN+rVV10": {"highest_filled": -4.11, "lowest_empty": -3.69}, "HSE06-D3(BJ)": {"highest_filled": -4.03, "lowest_empty": -3.32}}, "dipole_e_Å": -0.07, "positions_Å": "Ga34 3.17 2.71 16.54; Ga35 6.60 2.70 16.48; Ga50 4.91 -0.12 15.62; O54 4.93 1.99 15.60; Ga66 4.91 2.69 13.72"}, {"state": "O in the sixth atomic layer", "formula": "Ga₈₀N₇₉H₁₆O", "forms_relaxed_by_dft": 3, "bonded_neighbours_Å": {"O86": "Ga98 2.01, Ga66 2.07, Ga65 2.07, Ga82 2.11"}, "bader_charges_e": {"O86": -1.34}, "moments_muB": {"cell": 0.94}, "gap_eV": {"r²SCAN+rVV10": 0.05, "HSE06-D3(BJ)": 0.14}, "band_edges_from_the_vacuum_eV": {"HSE06-D3(BJ)": {"highest_filled": -3.34, "lowest_empty": -3.2}}, "dipole_e_Å": -0.08, "positions_Å": "Ga65 1.56 2.69 13.82; Ga66 4.98 2.69 13.82; Ga82 3.27 -0.12 12.91; O86 3.27 1.99 12.90; Ga98 3.27 2.69 11.02"}]}, "notes_on_the_results": {"doubts": ["In the deep reference the dopant's carrier is spread out, while with the dopant in some shallower sites it's trapped on one other atom. Those values include that trapping, which a hybrid tends to favour.", "As DFT relaxed the state “O in the fourth atomic layer”, Ga34–O54 formed.", "The repeat by r²SCAN+rVV10 on a finer k-mesh moves the segregation energy to the top atomic layer, segregation energy to the second atomic layer, segregation energy to the third atomic layer and segregation energy to the fourth atomic layer by over 0.15 eV."]}, "run_times": ["r²SCAN+rVV10 relaxation in our DFT code, with the learned potential PET-MAD choosing the steps, 11 runs (176 atoms): 330 to 1,071 s each on 32 vCPUs (AMD EPYC, Intel Xeon).", "r²SCAN+rVV10 single point in our DFT code, with a search for lower electronic states, 11 runs (176 atoms): 245 to 555 s each on 32 vCPUs (AMD EPYC, Intel Xeon).", "rev-vdW-DF2 single point in our DFT code, with a search for lower electronic states, 5 runs (176 atoms): 171 to 328 s each on 32 vCPUs (AMD EPYC).", "RPBE single point in our DFT code, with a search for lower electronic states, 5 runs (176 atoms): 159 to 255 s each on 32 vCPUs (AMD EPYC, Intel Xeon).", "HSE06-D3(BJ) single point in our DFT code, with a search for lower electronic states, 5 runs (176 atoms): 32 to 38 s each on one H200.", "r²SCAN+rVV10 single point in our DFT code, with a search for lower electronic states, 5 runs (176 atoms): 575 to 910 s each on 60 vCPUs (AMD EPYC)."]}